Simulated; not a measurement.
{"formula": "ZrGeSeS3", "space_group": "Cmc2_1", "property": "lattice thermal conductivity", "of": {"temperature_K": 300}, "method": {"name": "the phonons' Boltzmann equation with three-phonon, four-phonon and isotope scattering, and wave-like tunnelling between branches, on forces from r²SCAN+rVV10", "program": "The DFT code, phono3py 4.13 and FourPhonon 1.3, with our own scripts for the force constants", "known_error": "In our test of r²SCAN+rVV10 near 300 K on 14 crystals of layers or chains, and none of molecules, it was typically a factor of 1.4 from the measured value, and mostly too high."}, "notes": ["Se and S are ordered here on sites with like surroundings, over which a real sample may mix them at random. The conductivity is the ordered model's. Scattering by disorder is left out, so the disordered alloy's may be several times lower, above all where it mixes unlike masses.", "The conductivity is a mean over directions, for the perfect lattice as it is at 0 K, whether or not that survives to this temperature.", "The force constants were fitted to the forces in 118 randomly displaced supercells, with Born charges found by perturbation theory with r²SCAN.", "Across weak bonds the value is the least sure: in three layered crystals, other random supercells moved it by 11 to 24%, and the ratio of the best direction to the worst by up to 37%.", "The strongest bonds set the cubic forces' share, which says little of a loosely held atom.", "The carriers' medians are weighted by the heat that each mode carries, and that of the free path needn't be the product of the other two. These medians follow whichever modes still carry the heat, so more scattering can raise them.", "The carriers' speed along a direction is only its part that way, and the figures that name no direction are of the mean.", "Branches are counted from the lowest at each wavevector.", "The phonons' mesh has 850 wavevectors, and a listed mode's share of the heat is that of all its equivalent wavevectors together. The modes nearest Γ also stand for the longer waves that the mesh misses, so their shares, and those of the lowest frequencies, depend on the mesh.", "Tunnelling between branches is in the conductivity, and is left out of the shares of the heat and of the medians.", "The grains' walls are taken to scatter every phonon. The values by axis within one grain include tunnelling.", "An element's sites are numbered in the order in which the structure lists them.", "Wavevectors q are in the reciprocal axes of the conventional cell. After ≡ comes the shortest equivalent one."], "caution": "The crystal's structure or ground state is in some doubt; see the notes after the results.", "structure": {"cell": {"a": 3.624, "b": 14.328, "c": 10.374}, "sites": [["Zr", "4a", 0, 0.1512, 0], ["Ge", "4a", 0, 0.2805, 0.2076], ["Se", "4a", 0, 0.216, 0.4263], ["S", "4a", 0, 0.1177, 0.7422], ["S", "4a", 0, 0.4085, 0.6614], ["S", "4a", 0, 0.4793, 0.4863]], "relaxed_in": "r²SCAN+rVV10", "starting_structure": "a calculated one from the Open Quantum Materials Database"}, "values": {"conductivity_W_per_m_K": 9.8, "conductivity_by_axis_W_per_m_K": {"a": 22, "b": 1.6, "c": 5.6}, "isotopically_pure_conductivity_W_per_m_K": 10, "conductivity_in_100_nm_grains_W_per_m_K": 6.0, "conductivity_by_axis_within_one_100_nm_grain_W_per_m_K": {"a": 14, "b": 0.67, "c": 3.2}, "frequency_below_which_heat_is_carried_in_100_nm_grains_cm-1": {"50%": 74, "90%": 158}, "percent_of_heat_by_the_lowest_three_branches_in_100_nm_grains": 45, "lattice_thermal_diffusivity_mm2_per_s": 5.9, "isochoric_heat_capacity_MJ_per_m3_K": 1.67, "heat_carriers": {"median_free_path_nm": 49, "median_speed_km_per_s": 2.3, "median_lifetime_ps": 20, "percent_of_heat_capacity_that_carries_half_the_heat": 2.8}, "heat_carriers_along_the_best_direction": {"median_speed_km_per_s": 2.2, "median_lifetime_ps": 16, "percent_of_heat_capacity_that_carries_half_the_heat": 2.9}, "heat_carriers_along_the_worst_direction": {"median_speed_km_per_s": 1.3, "median_lifetime_ps": 60, "percent_of_heat_capacity_that_carries_half_the_heat": 0.13}, "frequency_below_which_heat_is_carried_cm-1": {"50%": 59, "90%": 135}, "percent_of_heat_by_frequency_cm-1": {"0 to 20": 10, "20 to 40": 22, "40 to 60": 19, "60 to 80": 16, "80 to 100": 10, "100 to 120": 9, "120 to 140": 6, "140 to 160": 3, "160 to 180": 2, "over 180": 4}, "percent_of_heat_by_branch": {"1": 16, "2": 18, "3": 23, "4": 7, "5": 7, "6": 4, "7 to 36": 24}, "modes_that_carry_the_most_heat": [{"branch": 3, "at": "q = (1/17, 1/5, 1/5)", "equivalent_wavevectors": 8, "frequency_cm-1": 39, "speed_km_per_s": 4.4, "lifetime_ps": 52, "percent_of_heat": 2.4}, {"branch": 3, "at": "q = (1/17, 1/5, 0)", "equivalent_wavevectors": 4, "frequency_cm-1": 32, "speed_km_per_s": 5.1, "lifetime_ps": 66, "percent_of_heat": 2.1}, {"branch": 3, "at": "q = (1/17, 0, 0)", "equivalent_wavevectors": 2, "frequency_cm-1": 30, "speed_km_per_s": 5.5, "lifetime_ps": 88, "percent_of_heat": 1.9}, {"branch": 3, "at": "q = (1/17, 0, 1/5)", "equivalent_wavevectors": 4, "frequency_cm-1": 38, "speed_km_per_s": 4.6, "lifetime_ps": 63, "percent_of_heat": 1.8}, {"branch": 2, "at": "q = (1/17, 0, 0)", "equivalent_wavevectors": 2, "frequency_cm-1": 14, "speed_km_per_s": 2.6, "lifetime_ps": 320, "percent_of_heat": 1.6}, {"branch": 2, "at": "q = (0, 0, 1/5)", "equivalent_wavevectors": 2, "frequency_cm-1": 17, "speed_km_per_s": 2.6, "lifetime_ps": 220, "percent_of_heat": 1.3}, {"branch": 3, "at": "q = (0, 1/5, 0)", "equivalent_wavevectors": 2, "frequency_cm-1": 13, "speed_km_per_s": 2.7, "lifetime_ps": 250, "percent_of_heat": 1.1}, {"branch": 2, "at": "q = (0, 1/5, 1/5)", "equivalent_wavevectors": 4, "frequency_cm-1": 19, "speed_km_per_s": 2.4, "lifetime_ps": 120, "percent_of_heat": 1.0}], "heat_capacity_weighted_anharmonic_linewidth_percent_of_frequency": 0.8, "cubic_forces_at_classical_thermal_displacements_percent_of_harmonic": 16, "four_phonon_percent_of_heat_carrying_phonons_scattering": 6, "tunnelling_percent_of_conductivity": 1}, "ground_state": {"method": "r²SCAN+rVV10", "program": "dft", "energy_above_hull_meV_per_atom": 76, "magnetic_order": "none"}, "notes_on_the_results": {"notes": ["The conductivity would be 8% higher without four-phonon scattering, and 10% lower in the relaxation-time approximation.", "Our own correction for the longest sound waves, which phono3py's mesh samples poorly, gives 8% of the conductivity.", "By the fitted force constants, the lowest optical mode at Γ is 51 cm⁻¹, with 43% of its kinetic energy on S (19% on S2 and 13% on S3), 33% on Ge, 13% on Se and 10% on Zr; and the lowest mode of the waves that double the cell, at the zone-boundary point q = (1, 0, 0) ≡ (0, 1, 0), is 25 cm⁻¹, moving the atoms mostly along c, with 27% of its kinetic energy on Zr, 27% on S, 24% on Se and 23% on Ge. Under 40 cm⁻¹ the fit can be off by tens of cm⁻¹, and can hide a weak instability. A mode can be low because its atoms are heavy, so these shares needn't show which atom is held most loosely.", "A separate calculation of its harmonic spectrum, by frozen waves, found no imaginary mode at its own wavevectors.", "The remaining notes are on the crystal's structure and ground state.", "At its size, the gap in r²SCAN+rVV10 is typically 20 to 40% too narrow, by our tests, and can be under half the real one."]}, "run_times": {"this_property": ["Drawing of randomly displaced supercells: 1 s on 4 vCPUs (Intel Xeon).", "r²SCAN+rVV10 single point, 122 runs: from 7 s (36 atoms, 2×2×2 k-mesh) to 51 s (60 atoms, 24 k-points) on 16 vCPUs, summing to 29 min.", "r²SCAN DFPT permittivity and Born charges with their ground state (12 atoms, 96 k-points, 324-point k-mesh for the density and further k-points of its own for the field's response): 63 s on 16 vCPUs (AMD EPYC).", "phono3py and FourPhonon, phonon Boltzmann transport with three-phonon scattering and randomly sampled four-phonon processes, after a fit of force constants to given forces (12 atoms, 850 three-phonon q-points): 5.2 min on 16 vCPUs (Intel Xeon).", "Together these used 9.4 vCPU-hours."]}}